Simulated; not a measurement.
{"formula": "NiCu3Al4", "space_group": "P4/mmm", "property": "Bader charges", "method": {"name": "r²SCAN, with Bader's analysis of the density", "program": "our DFT code", "known_error": "In our tests on over 100 crystals, our DFT code's and VASP's mean charges of an element differed by 0.01 e in the median, and by about 0.3 e at most, in perchlorates, where our DFT code's match a calculation with all the electrons."}, "notes": ["Sites are numbered by element in the order of the structure's list, and are given only where an element's atoms differ by 0.05 e or more.", "A Bader charge is not an oxidation state: in a salt it's usually smaller, and in an alloy it also counts how the atoms share the space.", "Our own script averages the atoms' charges, and gives any maximum of the density on a bond between two like atoms of a non-metal or metalloid to those atoms.", "Electrons between the atoms, as in an electride, count as an atom's unless the density has a maximum there."], "structure": {"cell": {"a": 2.921, "c": 11.789}, "sites": [["Ni", "1a", 0, 0, 0], ["Cu", "1b", 0, 0, 0.5], ["Cu", "2g", 0, 0, 0.246], ["Al", "2h", 0.5, 0.5, 0.1169], ["Al", "2h", 0.5, 0.5, 0.3719]], "relaxed_in": "r²SCAN", "starting_structure": "a calculated one from the Alexandria database"}, "values": {"mean_charges_e": {"Ni": -2.0, "Cu": -1.5, "Al": 1.62}, "charges_of_unlike_sites_e": {"Cu1": -1.53, "Cu2": -1.48, "Al1": 1.72, "Al2": 1.52}, "mean_basin_volumes_Å3": {"Ni": 18.4, "Cu": 17.8, "Al": 7.2}}, "ground_state": {"method": "r²SCAN", "program": "our DFT code", "energy_above_hull_meV_per_atom": 47, "magnetic_order": "none"}, "run_times": {"this_property": ["Our DFT code, r²SCAN single point with Bader charges (8 atoms, 864 k-points): 32 s on 4 vCPUs (AMD EPYC)."]}}